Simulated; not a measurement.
{"formula": "HfCo2Pd", "space_group": "P4/mmm", "property": "orbital make-up of the electronic states", "method": {"name": "r²SCAN, with Löwdin's projections of the states", "program": "our DFT code", "known_error": "In our tests on 61 crystals, our DFT code and VASP agreed within 0.05 eV on a centre and 1 point on a share nine times in ten, but another choice of orbitals often changes a share by 10 to 60% of itself, and typically moves a centre by 0.1 eV, or by 0.3 for an early metal's d and 0.7 for a metal's p."}, "notes": ["Our DFT code projects the states on free atoms' orbitals, made orthogonal by Löwdin's method, and our own script averages over energy, so counts and shares are approximate.", "A shell's centre is the mean energy of the middle 80% of its filled states, over all its element's atoms, and its marks are the means around their 10% and 90% points. Its count includes its share of the bonds, so a formally empty shell has one too.", "Energies are from the Fermi level, and states are counted down to −12 eV, or −17 for Hf 5d. A shell may have gaps between its marks, so its centre is a mean and needn't be a level. Weight in a distant band can pull a mark far out, and the centre too.", "Densities of states are of both spins, and are converged to about 5%, except beside narrow peaks and in dips. Those at the Fermi level are averaged over about 0.1 eV, so beside a steep edge they take in its tail.", "The rest of the states lies in shells that aren't named, such as most elements' outer s, or in no orbital, as between the atoms. Most metals' empty p shells aren't projected on, so their neighbours' counts and shares take in part of that weight.", "These states are calculated without spin–orbit coupling, which would split Hf 5d.", "The remaining notes are on the crystal's structure and ground state.", "r²SCAN puts the magnetic metals Cr, Fe and Co too low in energy beside many of their compounds, so one that has been made can seem unstable, most of all where that element is among its competing phases.", "r²SCAN can give a metal moments that are too large, or that the real one lacks, and can choose the wrong order."], "structure": {"cell": {"a": 3.799, "c": 3.871}, "sites": [["Hf", "1a", 0, 0, 0], ["Co", "2e", 0, 0.5, 0.5], ["Pd", "1c", 0.5, 0.5, 0]], "relaxed_in": "r²SCAN", "starting_structure": "a calculated one from the Alexandria database"}, "values": {"filled_shells": {"Hf 5d": {"electrons_per_atom": 3.1, "centre_eV": -3.14, "lower_mark_eV": -5.4, "upper_mark_eV": -0.9}, "Co 3d": {"electrons_per_atom": 7.8, "centre_eV": -2.1, "lower_mark_eV": -4.0, "upper_mark_eV": -0.8}, "Pd 4d": {"electrons_per_atom": 9.2, "centre_eV": -4.17, "lower_mark_eV": -5.4, "upper_mark_eV": -2.0}}, "states_at_the_fermi_level_per_eV_per_atom": 0.51, "mean_states_per_eV_per_atom_in_ranges_from_the_fermi_level": {"−1.5 to 0 eV": 1.09, "−0.3 to 0 eV": 0.59, "0 to 0.3 eV": 0.41, "0 to 1.5 eV": 0.63}, "shares_at_the_fermi_level_percent": {"Co 3d": 73, "Hf 5d": 11, "Pd 4d": 3, "the rest": 13}, "states_at_the_fermi_level_per_eV_per_atom_of_its_element": {"Hf 5d": 0.22, "Co 3d": 0.74, "Pd 4d": 0.059}}, "ground_state": {"method": "r²SCAN", "program": "our DFT code", "energy_above_hull_meV_per_atom": 144, "magnetic_order": "ferromagnetic"}, "notes_on_the_results": {"notes": ["Within 1.5 eV of the Fermi level the density of states, per eV and atom and averaged over about 0.1 eV, is highest (2.14) at −1.35 eV. Within 1.5 eV of the Fermi level it is lowest (0.32) at +0.50 eV."]}, "run_times": {"this_property": ["Our DFT code, r²SCAN single point with density of states (4 atoms, 9×9×9 k-mesh, 17×17×17 k-mesh for the density of states, spin-polarised): 77 s on 4 vCPUs (Intel Xeon)."]}}